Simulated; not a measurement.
{"formula": "CuC10N2H6I4Cl2", "space_group": "P-1", "property": "relaxed structure and formation energy", "method": {"name": "r²SCAN+rVV10", "program": "dft", "known_error": "On molecular and organic crystals with hydrogen in our tests, none with a Hubbard U, it put 14 formation energies 0.1 eV per atom below their measured enthalpies, and made volumes 5% too small, on average. Its competing phases and elements may have used any of our builds. Put on one zero, their energies agreed within 0.13 meV per atom in nine of ten, but about one magnetic run in fifty ended in another state."}, "notes": ["The values with spin–orbit coupling rest on a further run, with no atom moved and the spins started along c. All the others leave it out.", "The hull is built from a list of measured and predicted phases of these elements, in the same method. Most of those were relaxed by a learned potential and then loosely by DFT, which in a few left the potential's cell as it was.", "In our tests the cohesive energies of 22 transition metals missed by 0.4 eV per atom on average, and a compound carries its elements' errors in proportion.", "The formation energy leaves out zero-point energy, which matters with so much hydrogen.", "The cohesive energy is relative to free atoms, and not to free molecules.", "An organic compound can lie far above the hull and still keep, since its bonds change only over high barriers.", "A label such as C1 counts that element's sites, in the structure's order.", "Our list of phases has no other structure of this formula, so none was compared.", "r²SCAN binds monovalent Cu in halides too weakly against divalent Cu and the metal, by 0.3 to 0.5 eV for each Cu atom in our tests against measurement. So it makes the real CuCl, CuBr and CuI unstable, and halides with less Cu too stable.", "Without a U, the gap in r²SCAN+rVV10 of a compound with moments on an open d shell can be several times too narrow.", "r²SCAN+rVV10 can choose the wrong magnetic order, or give one to a crystal that really has none."], "caution": "Some of these results are doubtful; see the notes after them.", "values": {"formation_energy_eV_per_atom": 0.023, "energy_above_hull_meV_per_atom": 318, "cohesive_energy_eV_per_atom": 4.51, "band_gap_eV": 1.32, "gap_is_direct": false, "least_direct_gap_eV": 1.53, "density_g_per_cm3": 3.04, "volume_Å3_per_atom": 17.38, "magnetic_order": "ferromagnetic", "kind_of_order_is_decided_in_this_method": false, "net_moment_μB_per_formula_unit": 1.0, "formation_energy_with_spin_orbit_eV_per_atom": 0.026, "band_gap_with_spin_orbit_eV": 1.31, "dimensions_of_bonding": 0, "is_polar": false, "nearest_neighbours_Å": {"C–H": 1.08, "C–N": 1.33, "C–C": 1.38, "Cu–N": 1.96, "C–I": 2.09, "Cu–Cl": 2.3}, "neighbours": {"Cu": "2 N at 1.96 Å (180° apart) and 2 Cl at 2.30 Å [CuN₂Cl₂ square]", "C1 and C3": "1 H at 1.08 Å and 2 C at 1.39 Å (C–C–C 119°)", "C2": "1 N at 1.33 Å, 1 C at 1.39 Å (N–C–C 122°) and 1 I at 2.10 Å", "C4": "1 H at 1.08 Å, 1 N at 1.34 Å and 1 C at 1.38 Å (N–C–C 121°)", "C5": "2 C at 1.38 and 1.39 Å (119° apart) and 1 I at 2.09 Å", "N": "2 C at 1.33 and 1.34 Å (120° apart) and 1 Cu at 1.96 Å", "H1, H2 and H3": "1 C at 1.08 Å", "I1 and I2": "1 C at 2.09 to 2.10 Å", "Cl": "1 Cu at 2.30 Å"}, "lowest_mixture_of_other_formulas": [{"formula": "C", "share_of_atoms": 0.4}, {"formula": "NH4Cl", "space_group": "P-43m", "share_of_atoms": 0.36, "formation_energy_eV_per_atom": -0.706, "structure_is_from": "the Materials Project"}, {"formula": "I2", "share_of_atoms": 0.12}, {"formula": "Cu3I4", "space_group": "P-43m", "share_of_atoms": 0.07, "formation_energy_eV_per_atom": -0.217, "structure_is_from": "OQMD"}, {"formula": "CuCl2", "space_group": "C2/m", "share_of_atoms": 0.03, "formation_energy_eV_per_atom": -0.804, "structure_is_from": "the Materials Project"}, {"formula": "N2", "space_group": "P4_2/mnm", "share_of_atoms": 0.02, "formation_energy_eV_per_atom": -0.047, "structure_is_from": "the Materials Project"}], "energy_above_that_mixture_meV_per_atom": 318}, "measured": ["Measured at an unlisted temperature: a = 6.679 Å, b = 8.508 Å, c = 8.869 Å, α = 70.54°, β = 72.42° and γ = 88.46° (Alwahsh et al., New Journal of Chemistry, 2022; COD 7061850). The relaxed volume is 3.8% smaller. In the measured cell, the relaxed fractional coordinates put every atom but H within 0.09 Å of its measured place, and every H within 0.24 Å. A measured place of H is often rough, above all where it was found with X-rays, which hardly see H and put it too near the atom that it is bonded to.", "Measured: volume 18.06 Å³/atom (293 K, diffraction)."], "structure": {"cell": {"a": 6.587, "b": 8.393, "c": 8.775, "alpha": 70.28, "beta": 72.81, "gamma": 88.94}, "sites": [["Cu", "1a", 0, 0, 0], ["C", "2i", 0.065, 0.3949, 0.1807], ["C", "2i", 0.1015, 0.2761, 0.0999], ["C", "2i", 0.1382, 0.6056, 0.7125], ["C", "2i", 0.2513, 0.8346, 0.7817], ["C", "2i", 0.2983, 0.7231, 0.693], ["N", "2i", 0.0539, 0.8345, 0.8825], ["H", "2i", 0.1687, 0.5148, 0.647], ["H", "2i", 0.1923, 0.4858, 0.1621], ["H", "2i", 0.3708, 0.9269, 0.7727], ["I", "2i", 0.407, 0.257, 0.9483], ["I", "2i", 0.3918, 0.2589, 0.4691], ["Cl", "2i", 0.0849, 0.811, 0.2268]], "relaxed_in": "r²SCAN+rVV10", "before_relaxation": {"source": "a measured one from the Crystallography Open Database", "space_group": "P-1", "cell": {"a": 6.679, "b": 8.508, "c": 8.869, "alpha": 70.54, "beta": 72.42, "gamma": 88.46}, "sites": [["Cu", "1a", 0, 0, 0], ["C", "2i", 0.0647, 0.3894, 0.1841], ["C", "2i", 0.1049, 0.2745, 0.1021], ["C", "2i", 0.1338, 0.6089, 0.7105], ["C", "2i", 0.2447, 0.8325, 0.7794], ["C", "2i", 0.2897, 0.7224, 0.692], ["N", "2i", 0.0476, 0.8339, 0.883], ["H", "2i", 0.1618, 0.5329, 0.6534], ["H", "2i", 0.1724, 0.4661, 0.1682], ["H", "2i", 0.3517, 0.9077, 0.7674], ["I", "2i", 0.4044, 0.2554, 0.9516], ["I", "2i", 0.4036, 0.261, 0.4698], ["Cl", "2i", 0.0792, 0.8116, 0.2204]]}}, "notes_on_the_results": {"notes": ["DFT reaches this structure both by itself and after a learned potential has taken the relaxation's first steps. No distortion of lower symmetry was looked for, except any that an order of spins or orbitals brings, so the crystal may be unstable against one.", "Another state ties with parallel spins, which are shown by convention.", "The lowest orders that were compared lie within 1 meV per magnetic atom of each other, so in this method the crystal would order only below about 10 K, if at all, unless other pairs of spins couple more strongly.", "The strongest bonds, judged by their lengths, form separate CuC₁₀N₂H₆I₄Cl₂ groups, and the shortest contact between those is H–Cl at 2.92 Å. Between atoms other than H it is I–Cl at 3.37 Å.", "The formation energy is relative to fcc Cu, graphite, N₂ molecules, H₂ molecules, solid I₂ and Cl₂ molecules.", "The magnetic order is undecided, since the lowest states are too close to rank with confidence.", "The gap depends on the order: in r²SCAN+rVV10 and on the same k-points, another state, with opposed spins and no net moment, has a gap that is 0.08 eV wider.", "The band gap runs from the top of the valence bands at a point near k = (0.47, −0.06, 0.25) in the majority spin to the bottom of the conduction bands at the zone-boundary point k = (0, 0.5, 0) in the other. The least direct gap within one spin lies at the zone-boundary point k = (0, 0.5, 0.5). Here k is in the reciprocal axes of the conventional cell."]}, "run_times": {"relaxation_and_ground_state": ["The learned potential PET-MAD, first guess at the structure, which DFT may not use (25 atoms): 23 s on 4 vCPUs (AMD EPYC).", "r²SCAN+rVV10 single point, 17 runs: from 6 s (25 atoms, 18 k-points, light settings) to 16 s (25 atoms, 36 k-points, spin-polarised) on 16 vCPUs (AMD EPYC), summing to 3.1 min.", "r²SCAN+rVV10 relaxation, 5 runs (spin-polarised): from 22 s (25 atoms, 18 k-points, 7 steps) to 42 s (50 atoms, 48 k-points, 2 steps) on 16 vCPUs (AMD EPYC), summing to 2.8 min.", "r²SCAN+rVV10 single point with band energies, 4 runs (25 atoms, spin-polarised): from 15 s (18 k-points, bands at 22 k-points) to 50 s (96 k-points, bands at 118 k-points) on 16 vCPUs (AMD EPYC), summing to 2.3 min.", "r²SCAN+rVV10+SOC single point with band energies (25 atoms, 18 k-points, bands at 22 k-points): 42 s on 16 vCPUs (AMD EPYC).", "Together these used 2.4 vCPU-hours."]}}